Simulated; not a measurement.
{"material": "amorphous SiO₂/largely crystalline HfO₂ with an oxide layer of 75% Nb and 25% Lu", "family": "dipole layers between amorphous silica and largely crystalline hafnia", "design": {"dopant": "Lu", "codopant": "Nb", "share": 75}, "added_cations_1e14_per_cm2": {"Lu": 1.81, "Nb": 5.44}, "method": "Learned potentials made this structure. NEP89 quenched the two films, and PET-MAD relaxed them, and then, with every mass set to 25 u, melted the middle of the stack at 5000 K, held it at 3200 K for 4.5 ps, cooled it to 1400 K in 9 ps and then to 100 K, and relaxed it. r²SCAN at 500 eV (PAW, Γ point, dipole correction) then relaxed it for up to 12 steps, towards 0.12 eV/Å. Atoms tagged 0 stayed where the potentials put them, and those tagged 2 moved as one body. The undoped stacks' and crystalline oxides' values were calculated beforehand in the DFT code, with the same PAW files. A threshold shift is the vacuum step of a blank, which is the same stack with a layer of HfO₂, less this stack's.", "check_against_measurements": "This method missed its check: for six elements, differences between mean shifts were 0.32 V off, where 0.25 was allowed and predicting no change gives 0.44. That supports a large change's direction, and not its size. The other quantities are unchecked. No measured shift was compared for Lu. No measured shift was compared for Nb.", "limits": "There is no silicon channel, gate metal or fixed charge, and the layer was put at the interface by hand. The potentials have no explicit long-range electrostatics. PET-MAD's energies favour large dipoles more than r²SCAN's do, so it probably exaggerates differences between layers. The slab's free faces can set its gap. The melt's height is fixed by an assumed volume for each oxide, which the added thickness mostly repeats.", "note": "This is one small glass. Its step scatters from glass to glass by 0.6 to 1.2 V, depending on the layer, so only the mean of many is a prediction. A state's shares are as the DFT code divides it among the atoms, and another division would give other shares.", "zero_of_the_shifts": "The blank only adds HfO₂ to HfO₂, which should shift nothing, yet its vacuum step lies 0.26 ± 0.05 V from that of the stack with no layer, for an unknown cause. So the zero of these shifts is unsure by about that much, and those from the blank were mostly more negative than the measured ones. This layer's mean shift is negative from the blank and positive from the stack with no layer, so the calculation doesn't show which way it moves a threshold.", "threshold_shift_of_all_cells_V": {"mean": -0.07, "standard_error": 0.066, "cells": 128, "mean_from_the_stack_with_no_layer": 0.194}, "r2SCAN": {"vacuum_step_hafnia_less_silica_eV": 0.067, "slab_gap_eV": 2.608, "highest_filled_state_shares": {"O": 0.95, "Si": 0.0, "Hf": 0.05, "Nb": 0.0, "Lu": 0.0}, "lowest_empty_state_shares": {"O": 0.33, "Si": 0.0, "Hf": 0.02, "Nb": 0.65, "Lu": 0.01}, "threshold_shift_V": -1.157, "largest_force_left_eV_per_angstrom": 0.088, "dopants": {"Lu": {"effective_coordination_number": 5.18, "oxygen_bond_angstrom": 2.223, "share_of_its_oxygens_on_Si": 0.09, "share_of_its_oxygens_on_Hf": 0.55}, "Nb": {"effective_coordination_number": 4.98, "oxygen_bond_angstrom": 1.943, "share_of_its_oxygens_on_Si": 0.07, "share_of_its_oxygens_on_Hf": 0.67}}, "Si_O_Si_bridges": 47, "oxygens_on_one_Si": 2, "O_O_bonds": 0}, "structure_from_the_learned_potentials": {"cell_angstrom": [10.5, 10.5, 30.0], "elements": "O O O Si O O Si Si O O O O O O Si O O Si Si O O O Si O O Si Si Si Si O O O Si Si O O O O O O O O O Si O Si O O O O O O Si Si Si O Si O Si O Si O O Si O Si Si O O O O O O O Hf Hf O O O Hf O O O Hf O Hf Hf O O O O Hf O Hf O O Hf O Hf O Hf O O Hf O Hf O O O O O O Hf O O O O Hf Hf Hf O O O O O Hf O Hf O O O Hf Hf Hf O O Hf O Hf O O O O O Nb O Nb O O Nb O Nb O O O O Nb Lu O O O Lu O O O O O O O Nb", "tags": "01010100010011000111100111110000001010000111001100110011100000001111001121211112211112222111111121111222212212222111221122211112121121122122112111111111111111111111111111", "positions_angstrom": [[1.491, 1.993, 8.929], [2.397, 4.019, 10.455], [9.067, 2.102, 5.423], [5.214, 8.26, 12.139], [9.126, 8.83, 7.581], [2.346, 4.023, 15.493], [10.117, 4.784, 8.305], [3.852, 3.66, 6.592], [1.049, 8.034, 7.648], [5.108, 8.137, 10.502], [8.272, 7.332, 5.58], [5.706, 0.946, 8.15], [7.134, 2.19, 9.871], [0.252, 10.159, 9.118], [5.2, 6.271, 7.207], [8.322, 10.027, 5.386], [3.523, 3.583, 8.152], [0.44, 1.11, 9.769], [2.123, 3.94, 12.051], [0.518, 4.138, 12.286], [8.748, 8.886, 11.879], [2.605, 4.09, 5.68], [10.39, 8.672, 8.583], [1.065, 0.988, 11.246], [6.971, 2.471, 15.38], [8.321, 2.253, 10.976], [7.585, 10.006, 11.535], [9.778, 4.763, 11.473], [1.323, 4.971, 6.054], [8.034, 4.657, 5.777], [4.728, 7.453, 6.201], [4.507, 6.543, 8.654], [7.152, 0.854, 8.901], [3.943, 8.838, 6.497], [2.587, 8.066, 10.256], [4.949, 4.838, 6.502], [10.079, 4.861, 9.9], [9.481, 3.463, 7.601], [6.614, 1.457, 5.704], [8.233, 0.871, 7.682], [0.058, 4.29, 5.315], [7.412, 10.095, 9.9], [4.987, 9.295, 15.284], [3.95, 7.912, 9.351], [1.112, 4.947, 7.682], [1.286, 8.006, 6.035], [9.598, 1.934, 10.036], [3.547, 1.71, 10.318], [4.82, 10.1, 6.07], [6.773, 6.34, 7.468], [8.519, 3.728, 11.676], [10.085, 7.757, 9.891], [9.26, 3.594, 5.984], [5.319, 1.043, 6.56], [2.799, 2.853, 9.386], [0.008, 8.761, 15.462], [2.634, 1.208, 11.593], [9.29, 6.03, 7.666], [9.034, 8.709, 5.956], [0.013, 8.662, 5.307], [8.076, 6.075, 6.584], [2.578, 8.879, 5.646], [1.52, 6.485, 5.558], [8.101, 0.973, 6.059], [6.178, 9.61, 12.236], [2.447, 8.662, 11.776], [9.957, 7.87, 11.492], [9.559, 6.324, 12.109], [3.565, 8.89, 8.076], [4.25, 2.17, 6.164], [3.004, 10.199, 11.994], [2.824, 5.188, 12.794], [6.986, 5.341, 23.987], [8.047, 8.708, 19.069], [4.274, 5.578, 24.087], [9.791, 9.297, 20.042], [10.221, 7.347, 20.256], [1.94, 3.653, 20.63], [3.745, 4.656, 18.903], [4.39, 1.675, 24.126], [8.298, 0.226, 24.129], [6.376, 1.862, 18.407], [8.35, 1.374, 21.848], [3.81, 10.306, 16.602], [2.347, 0.658, 15.41], [7.055, 7.268, 23.3], [1.492, 3.534, 22.517], [5.352, 7.291, 24.52], [0.071, 3.458, 24.106], [1.271, 10.062, 20.441], [2.301, 6.757, 20.879], [7.706, 1.518, 16.934], [9.345, 4.532, 15.715], [1.032, 7.462, 16.886], [6.584, 0.255, 20.486], [3.884, 1.862, 17.043], [9.648, 9.049, 23.922], [9.116, 0.132, 16.481], [1.874, 5.254, 19.361], [7.826, 8.267, 15.029], [1.24, 1.694, 19.671], [8.114, 8.026, 24.693], [8.401, 6.151, 22.156], [9.264, 5.078, 23.68], [5.781, 1.925, 22.693], [4.578, 2.77, 19.037], [2.804, 2.085, 23.044], [4.984, 5.365, 22.272], [9.476, 0.864, 19.546], [2.42, 4.991, 23.524], [3.068, 10.467, 24.286], [8.573, 8.982, 22.211], [6.476, 3.847, 22.538], [1.597, 3.136, 18.14], [3.359, 9.362, 21.88], [8.092, 3.89, 21.019], [10.347, 6.738, 24.166], [4.263, 8.905, 23.756], [3.128, 8.49, 20.028], [6.128, 9.448, 19.108], [4.721, 3.626, 24.601], [5.582, 10.486, 24.246], [8.109, 3.265, 23.585], [2.266, 9.044, 16.587], [8.184, 5.627, 18.617], [9.13, 5.647, 20.417], [4.123, 9.771, 18.533], [9.475, 1.77, 23.463], [5.831, 3.15, 20.502], [0.296, 0.32, 24.074], [0.33, 1.852, 15.839], [7.765, 2.136, 20.033], [6.918, 0.085, 22.62], [8.463, 8.733, 17.018], [5.014, 7.773, 19.724], [2.967, 7.318, 23.982], [1.777, 0.189, 22.553], [0.885, 8.343, 12.16], [1.383, 6.796, 22.775], [5.888, 8.739, 22.353], [0.524, 1.746, 21.836], [0.145, 5.139, 22.076], [0.925, 8.765, 22.889], [2.65, 7.136, 18.374], [6.004, 7.743, 15.17], [3.643, 7.997, 12.66], [9.477, 4.769, 17.567], [0.854, 5.545, 17.558], [10.378, 4.454, 19.439], [2.012, 2.423, 16.47], [8.683, 2.972, 17.982], [6.169, 4.182, 15.479], [8.074, 1.005, 12.011], [1.558, 6.536, 15.072], [9.42, 6.87, 16.747], [4.347, 6.517, 15.707], [0.61, 10.394, 16.304], [4.798, 6.337, 18.03], [4.703, 4.185, 14.424], [3.211, 1.58, 19.852], [7.079, 5.757, 14.96], [9.105, 6.406, 14.724], [6.372, 7.597, 17.093], [5.914, 7.286, 13.217], [5.674, 4.426, 17.216], [1.441, 0.698, 17.858], [10.43, 8.988, 17.999], [2.639, 2.486, 12.618], [6.788, 10.144, 17.276], [3.062, 5.511, 14.655]]}, "structure_after_r2SCAN": {"cell_angstrom": [10.5, 10.5, 30.0], "elements": "O O O Si O O Si Si O O O O O O Si O O Si Si O O O Si O O Si Si Si Si O O O Si Si O O O O O O O O O Si O Si O O O O O O Si Si Si O Si O Si O Si O O Si O Si Si O O O O O O O Hf Hf O O O Hf O O O Hf O Hf Hf O O O O Hf O Hf O O Hf O Hf O Hf O O Hf O Hf O O O O O O Hf O O O O Hf Hf Hf O O O O O Hf O Hf O O O Hf Hf Hf O O Hf O Hf O O O O O Nb O Nb O O Nb O Nb O O O O Nb Lu O O O Lu O O O O O O O Nb", "tags": "01010100010011000111100111110000001010000111001100110011100000001111001121211112211112222111111121111222212212222111221122211112121121122122112111111111111111111111111111", "positions_angstrom": [[1.491, 1.993, 8.929], [2.37, 3.981, 10.434], [9.067, 2.102, 5.423], [5.4, 8.172, 12.089], [9.126, 8.83, 7.581], [3.334, 3.538, 15.407], [10.117, 4.784, 8.305], [3.852, 3.66, 6.592], [1.049, 8.034, 7.648], [5.208, 8.175, 10.439], [8.272, 7.332, 5.58], [5.706, 0.946, 8.15], [7.186, 2.207, 9.855], [0.247, 10.174, 9.036], [5.2, 6.271, 7.207], [8.322, 10.027, 5.386], [3.523, 3.583, 8.152], [0.462, 1.079, 9.751], [2.251, 3.916, 12.046], [0.677, 4.348, 12.362], [8.902, 8.968, 11.838], [2.605, 4.09, 5.68], [10.39, 8.672, 8.583], [1.1, 0.848, 11.202], [7.755, 1.949, 15.056], [8.379, 2.261, 10.964], [7.676, 10.017, 11.53], [9.881, 4.793, 11.466], [1.323, 4.971, 6.054], [8.034, 4.657, 5.777], [4.728, 7.453, 6.201], [4.507, 6.543, 8.654], [7.152, 0.854, 8.901], [3.943, 8.838, 6.497], [2.674, 8.044, 10.289], [4.949, 4.838, 6.502], [10.141, 4.834, 9.892], [9.481, 3.463, 7.601], [6.614, 1.457, 5.704], [8.233, 0.871, 7.682], [0.058, 4.29, 5.315], [7.453, 10.109, 9.895], [5.863, 8.856, 15.078], [4.005, 7.928, 9.355], [1.112, 4.947, 7.682], [1.286, 8.006, 6.035], [9.65, 1.936, 10.031], [3.551, 1.681, 10.305], [4.82, 10.1, 6.07], [6.773, 6.34, 7.468], [8.667, 3.71, 11.698], [10.161, 7.771, 9.897], [9.26, 3.594, 5.984], [5.319, 1.043, 6.56], [2.806, 2.828, 9.381], [0.778, 8.256, 15.294], [2.65, 1.136, 11.58], [9.29, 6.03, 7.666], [9.034, 8.709, 5.956], [0.013, 8.662, 5.307], [8.076, 6.075, 6.584], [2.578, 8.879, 5.646], [1.52, 6.485, 5.558], [8.101, 0.973, 6.059], [6.302, 9.558, 12.238], [2.596, 8.61, 11.826], [10.069, 7.9, 11.504], [9.67, 6.35, 12.036], [3.565, 8.89, 8.076], [4.25, 2.17, 6.164], [3.087, 10.164, 12.024], [3.298, 4.948, 12.669], [7.98, 4.684, 23.761], [8.936, 8.123, 18.813], [5.268, 4.921, 23.861], [10.682, 8.664, 19.834], [11.132, 6.71, 19.934], [2.97, 3.056, 20.408], [4.723, 4.018, 18.563], [5.384, 1.019, 23.901], [9.292, -0.43, 23.903], [7.2, 1.335, 18.191], [9.325, 0.732, 21.613], [4.619, 9.715, 16.418], [3.193, 0.127, 15.194], [8.049, 6.612, 23.075], [2.486, 2.877, 22.292], [6.346, 6.634, 24.294], [1.066, 2.802, 23.88], [2.199, 9.343, 20.2], [3.214, 6.098, 20.627], [8.434, 1.004, 16.644], [9.817, 4.004, 15.508], [1.837, 6.903, 16.76], [7.537, -0.372, 20.238], [4.775, 1.245, 16.868], [10.642, 8.392, 23.696], [9.968, -0.306, 16.288], [2.805, 4.557, 19.055], [8.661, 7.834, 14.748], [2.1, 1.066, 19.467], [9.108, 7.37, 24.468], [9.395, 5.494, 21.93], [10.258, 4.421, 23.455], [6.775, 1.268, 22.468], [5.403, 2.089, 18.964], [3.798, 1.428, 22.819], [5.978, 4.708, 22.046], [10.493, 0.279, 19.358], [3.414, 4.334, 23.298], [4.063, 9.811, 24.06], [9.567, 8.325, 21.986], [7.47, 3.19, 22.313], [2.594, 2.528, 17.986], [4.334, 8.693, 21.646], [9.012, 3.233, 20.763], [11.341, 6.081, 23.941], [5.257, 8.248, 23.53], [3.987, 7.856, 19.822], [7.012, 8.815, 18.887], [5.715, 2.969, 24.375], [6.576, 9.829, 24.021], [9.103, 2.608, 23.359], [3.07, 8.462, 16.338], [9.098, 4.987, 18.458], [10.136, 4.966, 20.219], [4.998, 9.134, 18.302], [10.469, 1.113, 23.238], [6.714, 2.496, 20.341], [1.29, -0.336, 23.848], [1.242, 1.391, 15.682], [8.695, 1.494, 19.79], [7.912, -0.572, 22.395], [9.333, 8.252, 16.756], [5.897, 7.145, 19.46], [3.961, 6.662, 23.756], [2.771, -0.468, 22.327], [1.018, 8.282, 12.185], [2.378, 6.139, 22.549], [6.883, 8.083, 22.128], [1.509, 1.098, 21.616], [1.121, 4.476, 21.839], [1.92, 8.108, 22.664], [3.487, 6.491, 18.115], [6.849, 7.292, 14.872], [3.846, 7.957, 12.647], [10.278, 4.138, 17.342], [1.631, 4.902, 17.317], [11.296, 3.71, 19.21], [2.962, 1.873, 16.272], [9.531, 2.322, 17.751], [7.145, 3.759, 14.999], [8.115, 1.029, 11.999], [2.273, 5.963, 14.948], [10.235, 6.343, 16.569], [5.107, 6.132, 15.481], [1.448, 9.885, 16.112], [5.667, 5.786, 17.727], [5.552, 3.865, 14.08], [4.07, 0.844, 19.76], [7.897, 5.418, 14.37], [10.005, 5.932, 14.543], [7.225, 7.073, 16.778], [6.23, 7.084, 12.932], [6.745, 4.113, 16.702], [2.372, 0.106, 17.634], [11.282, 8.478, 17.776], [2.581, 2.408, 12.597], [7.658, 9.607, 17.071], [3.881, 5.06, 14.503]]}, "run_times": ["melt and quench of 2 cells with the learned potential PET-MAD, 64 runs (170 atoms): 2,197 to 5,024 s each on 4 vCPUs (AMD EPYC, Intel Xeon).", "r²SCAN relaxation, 128 runs (170 atoms): 110 to 1,292 s each on 16 vCPUs (AMD EPYC, Intel Xeon).", "HSE06 single point, 4 runs (170 atoms): 473 to 808 s each on 16 vCPUs (AMD EPYC, Intel Xeon)."]}